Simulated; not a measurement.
{"formula": "Zr2Rh3Si4", "space_group": "Cmce", "property": "optical response and colour of a metal", "method": {"name": "r²SCAN", "program": "dft", "known_error": "In our tests on 21 metals, its reflectance near 633 nm missed the measured one by 4 percentage points in the median, but by 19 to 28 in copper, TiN and AuAl₂, and in an earlier test by 38 in VN."}, "notes": ["The spectrum is that of independent particles, without local fields or spin–orbit coupling. The free electrons' damping isn't calculated, but taken as 0.1 eV. The transitions between bands are smeared by 0.1 eV, and their lifetimes, which would smooth peaks and dips, are left out.", "A reflectance is a flat surface's at normal incidence, and the colour is that of its mirror reflection in daylight. They and ε are means over polarisations. The film is free-standing and has that mean ε, and the sunlight is AM1.5G. The sphere is far smaller than the wavelength, and a value for a range is a mean over photon energy. The dip is the lowest clear local minimum from 390 to 750 nm, and its place is only rough.", "The lowest plasmon is taken as the first energy at which ε₁ rises through zero with an ε₂ under 2, or under 5 if that zero is sharp. The strongest peak of energy loss can lie far higher. Over 8 eV ε₁ often grazes zero, so the plasmon can be many eV wide, and another zero could have counted. Its energy hasn't been tested against measurement."], "values": {"unscreened_plasma_energy_of_free_electrons_eV": 3.14, "least_unscreened_plasma_energy_over_polarisations_eV": 2.62, "polarisation_of_plasmon_and_onset": "along c", "lowest_plasmon_eV": 19.8, "interband_onset_eV": null, "reflectance_percent": {"450 nm": 43, "550 nm": 49, "633 nm": 52, "650 nm": 53}, "permittivity_at_633_nm": {"ε1": 3.0, "ε2": 19}, "dip_in_reflectance": {"wavelength_nm": 410, "reflectance_percent": 40}, "interband_ε2": {"0.5 eV": 51, "0.75 eV": 35, "1 eV": 31, "1.25 eV": 28, "1.5 eV": 25, "2 eV": 19, "3 eV": 11, "5 eV": 11}, "colour_CIELAB": {"L*": 76, "a*": -1, "b*": 6, "C*": 6}, "sunlight_absorbed_by_an_opaque_piece_percent": 47, "daylight_through_a_10_nm_film_percent": 26, "width_of_hyperbolic_range_eV": 0.0, "absorption_of_a_small_sphere_in_water_um2_per_um3": {"400 to 700 nm": 15, "700 to 1350 nm": 4.4}, "mean_interband_ε2_from_800_to_2500_nm": 32}, "structure": {"cell": {"a": 5.448, "b": 14.267, "c": 6.937}, "sites": [["Zr", "8f", 0, 0.0998, 0.401], ["Rh", "4a", 0, 0, 0], ["Rh", "8e", 0.25, 0.2691, 0.25], ["Si", "8e", 0.25, 0.4373, 0.25], ["Si", "8f", 0, 0.178, 0.0249]], "relaxed_in": "r²SCAN", "starting_structure": "a calculated one from the Open Quantum Materials Database"}, "ground_state": {"method": "r²SCAN", "program": "dft", "energy_above_hull_meV_per_atom": 0, "magnetic_order": "none"}, "notes_on_the_results": {"notes": ["The free electrons' plasma energy is 3.14 eV (2.6 along a, 2.9 along b and 3.8 along c). The plasmon is given for light polarised along c, where the crystal conducts best. That polarisation's ε₁ first rises through zero at 0.74 eV, but with an ε₂ of 61 that is too damped to count as a plasmon. The lowest zero that is sharp, or has little loss, is the plasmon at 19.80 eV.", "For light polarised along c, the ε₂ of the transitions between bands is already over 1 at 0.3 eV, the lowest energy that is looked at, so no onset is given. A clear window, in which it stays under 1 just above the plasmon, is looked for only where the plasmon lies under 5 eV.", "At 633 nm, by axis, ε is 9.5 + 18i along a, 2.6 + 25i along b and −3.1 + 14i along c. Depending on the polarisation, it reflects 47% along a, 55% along b and 53% along c, a contrast of 8 points.", "The absorption of a small sphere of it in water has no strong, clear peak between 0.5 and 5 eV, but rises to 42 μm² per μm³ by 5 eV. The sphere's plasmon needs ε₁ near −3.5 and a small ε₂.", "From 0.56 eV to 2.16 eV, ε₁ is negative for one polarisation and positive for another, and that is the widest of several such stretches. But to count as hyperbolic it has to be larger in size than ε₂ in both, and no such range is 0.05 eV wide. Within that stretch it comes nearest at 1.76 eV, where ε is 13 + 18i along a, 3.8 + 28i along b and −9.2 + 19i along c."]}, "run_times": {"this_property": ["r²SCAN single point with independent-particle optics (18 atoms, 216 k-points, 108-point k-mesh for the optics, 224 bands, k·p interpolation between the k-points): 47 s on 16 vCPUs (AMD EPYC)."]}}